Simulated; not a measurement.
{"formula": "RbCuPu2S4", "space_group": "Cmcm", "property": "relaxed structure and formation energy", "method": {"name": "r²SCAN", "program": "dft", "known_error": "On compounds of Pa to Cm in our tests, with or without rVV10, it missed over 50 measured formation enthalpies by 0.07 to 0.08 eV per atom and 147 volumes by 2.2% on average."}, "notes": ["A learned potential took the relaxation's first steps, and DFT finished it. No distortion of lower symmetry was looked for, except any that an order of spins or orbitals brings, so the crystal may be unstable against one.", "The values with spin–orbit coupling rest on a further run, with no atom moved and the spins started along c. All the others leave it out. With Pa to Cm we haven't tested the coupling's effect on the formation energy against measurement, and it can differ much between functionals and between programs.", "The hull is built from a list of measured and predicted phases of these elements, in the same method. Most of those were relaxed by a learned potential and then loosely by DFT, which in a few left the potential's cell as it was.", "In our tests the cohesive energies of 22 transition metals missed by 0.4 eV per atom on average, and a compound carries its elements' errors in proportion.", "In our tests the cohesive energies of Th to Cm missed by up to 1 eV per atom.", "The density takes Pu's mass number as 244.", "A label such as S1 counts that element's sites, in the structure's order.", "The formation energy is relative to bcc Rb, fcc Cu, distorted δ-Pu (not its usual form, antiferromagnetic in r²SCAN, unlike the real metal) and orthorhombic S₈.", "Our list of phases has no other structure of this formula, so none was compared.", "A partly filled 5f shell has several states in r²SCAN, and a calculation can end in one that is up to 0.1 eV per atom above the lowest, with another gap and another ranking of the magnetic orders.", "The moments on plutonium are the spins alone, without the orbital moment, which opposes the spin and is usually as large or larger. The real moments on plutonium, and their order, may be quite different, or they may vanish. With five 5f electrons plutonium's real moment is about 1 μB at most, and with six it is zero, so a larger spin here doesn't mean a larger real moment.", "Plutonium has no stable isotope, so this crystal is radioactive.", "r²SCAN can choose the wrong magnetic order, or give one to a crystal that really has none."], "caution": "Some of these results are doubtful; see the notes after them.", "structure": {"cell": {"a": 4.04, "b": 14.091, "c": 13.829}, "sites": [["Rb", "4c", 0, 0.1067, 0.25], ["Cu", "4c", 0, 0.8349, 0.25], ["Pu", "8f", 0, 0.3673, 0.0593], ["S", "4a", 0, 0, 0], ["S", "4c", 0, 0.424, 0.25], ["S", "8f", 0, 0.2574, 0.6113]], "relaxed_in": "r²SCAN", "before_relaxation": {"source": "a calculated one from the Alexandria database", "space_group": "Cmcm", "cell": {"a": 4.02, "b": 13.859, "c": 13.744}, "sites": [["Rb", "4c", 0, 0.1051, 0.25], ["Cu", "4c", 0, 0.8332, 0.25], ["Pu", "8f", 0, 0.3666, 0.0588], ["S", "4a", 0, 0, 0], ["S", "4c", 0, 0.4214, 0.25], ["S", "8f", 0, 0.2585, 0.6087]]}}, "values": {"formation_energy_eV_per_atom": -1.758, "energy_above_hull_meV_per_atom": 0, "cohesive_energy_eV_per_atom": 4.63, "band_gap_eV": 0.49, "gap_is_direct": false, "least_direct_gap_eV": 0.5, "density_g_per_cm3": 6.46, "volume_Å3_per_atom": 24.6, "magnetic_order": "antiferromagnetic", "kind_of_order_is_decided_in_this_method": true, "net_moment_μB_per_formula_unit": 0.0, "formation_energy_with_spin_orbit_eV_per_atom": -1.733, "band_gap_with_spin_orbit_eV": 0.41, "dimensions_of_bonding": 3, "is_polar": false, "nearest_neighbours_Å": {"Cu–S": 2.32, "Pu–S": 2.75, "Rb–S": 3.27}, "neighbours": {"Rb": "8 S (2 at 3.27, 4 at 3.38 and 2 at 3.77 Å) [1 more S at 4.47 Å]", "Cu": "4 S (2 at 2.32 and 2 at 2.38 Å) [CuS₄ tetrahedron, angles 107 to 116°]", "Pu": "6 S at 2.75 to 2.87 Å [PuS₆ octahedron, angles 82 to 97°]", "S1": "4 Pu at 2.87 Å and 2 Rb at 3.77 Å", "S2": "2 Cu at 2.38 Å (116° apart), 2 Pu at 2.75 Å and 2 Rb at 3.27 Å", "S3": "1 Cu at 2.32 Å, 3 Pu (2 at 2.77 and 1 at 2.82 Å) and 2 Rb at 3.38 Å"}, "shortest_distances_of_other_pairs_Å": {"Cu–Pu": 3.35, "Rb–Cu": 3.8}, "lowest_mixture_of_other_formulas": [{"formula": "RbCuPuS3", "space_group": "Cmcm", "share_of_atoms": 0.375, "formation_energy_eV_per_atom": -1.515, "structure_is_by_analogy": true}, {"formula": "Pu2S3", "space_group": "Pnma", "share_of_atoms": 0.312, "formation_energy_eV_per_atom": -2.167, "structure_is_by_analogy": true}, {"formula": "RbPuS2", "space_group": "R-3m", "share_of_atoms": 0.25, "formation_energy_eV_per_atom": -1.969, "structure_is_by_analogy": true}, {"formula": "Cu", "share_of_atoms": 0.062}], "energy_above_that_mixture_meV_per_atom": -20}, "notes_on_the_results": {"notes": ["Through its 4 S, Cu shares edges with 4 Pu, and corners with 2 Cu (Cu–S–Cu 116°) and 2 Pu. Through its 6 S, Pu shares edges with 2 Cu and 5 Pu, and corners with 1 Cu and 3 Pu (Pu–S–Pu 146 to 180°). That count leaves out Rb.", "The relaxed crystal is itself among the listed phases, one from Alexandria.", "Its gap is called direct or indirect in the zone of the magnetic cell, which is twice as large as the crystal's primitive cell and folds its bands. r²SCAN puts the filled 5f levels of plutonium too high and the empty ones too low, so the real gap may be much wider than r²SCAN's.", "Spin–orbit coupling changes the gap by at most a third, and on average narrows the direct gaps by under a third of the least one, so the bands are taken not to be inverted by it. Its band edges weren't searched for again with spin–orbit coupling, so its gap with that may be too wide."]}, "run_times": {"relaxation_and_ground_state": ["The learned potential PET-OMat, first guess at the structure, which DFT may not use (16 atoms): 13 s on 4 vCPUs (AMD EPYC).", "r²SCAN single point (16 atoms, 24 k-points, spin-polarised): 10 min on 4 vCPUs (Intel Xeon).", "r²SCAN single point, 16 runs (spin-polarised): from 41 s to 7.1 min (both of those: 16 atoms, 180 k-points, light settings) on 16 vCPUs, summing to 44 min.", "r²SCAN relaxation, with its SCF unconverged (16 atoms, 80 k-points, spin-polarised): 76 s on 16 vCPUs (AMD EPYC).", "r²SCAN relaxation, 4 runs (spin-polarised): from 4.2 min (16 atoms, 80 k-points, 6 steps) to 13 min (32 atoms, 32 k-points, 6 steps) on 16 vCPUs, summing to 33 min.", "r²SCAN single point with band energies, 3 runs (32 atoms, spin-polarised): from 85 s (20 k-points, bands at 13 k-points) to 5.0 min (48 k-points, bands at 66 k-points) on 16 vCPUs, summing to 8.1 min.", "r²SCAN+SOC single point with band energies (32 atoms, 20 k-points, bands at 13 k-points): 32 min on 16 vCPUs (Intel Xeon).", "Together these used 32 vCPU-hours."]}}